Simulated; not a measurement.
{"formula": "LiAuGa2Se4", "space_group": "I-4", "property": "relaxed structure and formation energy", "method": {"name": "r²SCAN", "program": "dft", "known_error": "On compounds other than oxides and halides in our tests, it missed measured formation enthalpies by 0.06 eV per atom and volumes by 1.6% on average. Its competing phases and elements may have used any of our builds. Put on one zero, their energies agreed within 0.13 meV per atom in nine of ten, but about one magnetic run in fifty ended in another state."}, "notes": ["A learned potential took the relaxation's first steps, and DFT finished it. No distortion of lower symmetry was looked for, except any that an order of spins or orbitals brings, so the crystal may be unstable against one.", "The values with spin–orbit coupling rest on a further run, with no atom moved. All the others leave it out.", "The hull is built from a list of measured and predicted phases of these elements, in the same method. Most of those were relaxed by a learned potential and then loosely by DFT, which in a few left the potential's cell as it was.", "In our tests the cohesive energies of 22 transition metals missed by 0.4 eV per atom on average, and a compound carries its elements' errors in proportion.", "A label such as Ga1 counts that element's sites, in the structure's order.", "The formation energy is relative to bcc Li, fcc Au, α-Ga and trigonal Se.", "Our list of phases has no other structure of this formula, so none was compared.", "The gap in r²SCAN is typically 20 to 30% too narrow, by our tests."], "structure": {"cell": {"a": 5.89, "c": 11.004}, "sites": [["Li", "2a", 0, 0, 0], ["Au", "2c", 0, 0.5, 0.25], ["Ga", "2b", 0, 0, 0.5], ["Ga", "2d", 0, 0.5, 0.75], ["Se", "8g", 0.2276, 0.2555, 0.6219]], "relaxed_in": "r²SCAN", "before_relaxation": {"source": "a calculated one from the Open Quantum Materials Database", "space_group": "I-4", "cell": {"a": 5.917, "c": 11.216}, "sites": [["Li", "2a", 0, 0, 0], ["Au", "2c", 0, 0.5, 0.25], ["Ga", "2b", 0, 0, 0.5], ["Ga", "2d", 0, 0.5, 0.75], ["Se", "8g", 0.2311, 0.2559, 0.6218]]}}, "values": {"formation_energy_eV_per_atom": -0.723, "energy_above_hull_meV_per_atom": 42, "cohesive_energy_eV_per_atom": 3.32, "band_gap_eV": 1.19, "gap_is_direct": true, "least_direct_gap_eV": 1.19, "density_g_per_cm3": 5.74, "volume_Å3_per_atom": 23.86, "magnetic_order": "none", "formation_energy_with_spin_orbit_eV_per_atom": -0.717, "band_gap_with_spin_orbit_eV": 1.12, "least_direct_gap_with_spin_orbit_eV": 1.12, "dimensions_of_bonding": 3, "is_polar": false, "nearest_neighbours_Å": {"Ga–Se": 2.42, "Li–Se": 2.54, "Au–Se": 2.61}, "neighbours": {"Li": "4 Se at 2.54 Å [LiSe₄ tetrahedron, angles 106 to 116°]", "Au": "4 Se at 2.61 Å [AuSe₄ tetrahedron, angles 107 to 115°]", "Ga1": "4 Se at 2.42 Å [GaSe₄ tetrahedron]", "Ga2": "4 Se at 2.42 Å [GaSe₄ tetrahedron]", "Se": "2 Ga at 2.42 Å, 1 Li at 2.54 Å and 1 Au at 2.61 Å"}, "lowest_mixture_of_other_formulas": [{"formula": "LiGaSe2", "space_group": "Pna2_1", "share_of_atoms": 0.5, "formation_energy_eV_per_atom": -1.056, "structure_is_from": "the Materials Project"}, {"formula": "Ga2Se3", "space_group": "Cc", "share_of_atoms": 0.312, "formation_energy_eV_per_atom": -0.704, "structure_is_from": "the Materials Project"}, {"formula": "AuSe", "space_group": "C2/m", "share_of_atoms": 0.125, "formation_energy_eV_per_atom": -0.132, "structure_is_from": "the Materials Project"}, {"formula": "Au", "share_of_atoms": 0.062}], "energy_above_that_mixture_meV_per_atom": 42}, "notes_on_the_results": {"notes": ["Through its 4 Se, Li shares corners with 4 Au and 8 Ga. Through its 4 Se, Au shares corners with 4 Li and 8 Ga. Through its 4 Se, each Ga shares corners with 4 Li, 4 Au and 4 Ga (Ga–Se–Ga 113°).", "No moments survive from a start with parallel spins.", "The band gap is direct, at Γ."]}, "run_times": {"relaxation_and_ground_state": ["The learned potential PET-MAD, first guess at the structure, which DFT may not use (8 atoms): 12 s on 4 vCPUs (AMD EPYC).", "r²SCAN single point, 3 runs (8 atoms): from 10 s (32 k-points) to 16 s (4×4×4 k-mesh, spin-polarised) on 4 vCPUs (Intel Xeon), summing to 40 s.", "r²SCAN relaxation (8 atoms, 4×4×4 k-mesh, 4 steps): 13 s on 4 vCPUs (Intel Xeon).", "r²SCAN single point with band energies, 2 runs (8 atoms, 4×4×4 k-mesh): 13 s (bands at 3 k-points) and 30 s (bands at 62 k-points) on 4 vCPUs (Intel Xeon).", "r²SCAN+SOC single point with band energies (8 atoms, 32 k-points, bands at 8 k-points): 32 s on 4 vCPUs (Intel Xeon).", "Together these used 9.3 vCPU-minutes."]}}